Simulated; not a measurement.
{"formula": "FeSO4", "space_group": "Pnma", "property": "relaxed structure and ground state", "method": {"name": "PBE", "program": "dft", "in_general": "The crystal is relaxed with density functional theory in a plane-wave PAW code, using PBE, a GGA functional, with spin. DFT starts from a learned potential's guess (PET-MAD or PET-OMat) where that lies near the starting structure, and from the starting structure too where the guess goes far. A few collinear magnetic orders are tried wherever a moment survives, and the relaxation keeps the starting symmetry unless such an order lowers it. All this is at 0 K, for perfectly ordered crystals, without zero-point energy, spin–orbit coupling, a Hubbard U or long-range dispersion forces."}, "structure": {"cell": {"a": 8.784, "b": 6.901, "c": 4.885}, "sites": [["Fe", "4a", 0, 0, 0], ["S", "4c", 0.1762, 0.25, 0.4688], ["O", "4c", 0.1177, 0.25, 0.7565], ["O", "4c", 0.3488, 0.25, 0.4642], ["O", "8d", 0.1244, 0.071, 0.3275]], "relaxed_in": "PBE", "starting_structure": "a measured one from the Crystallography Open Database", "before_relaxation": {"space_group": "Pnma", "cell": {"a": 8.704, "b": 6.801, "c": 4.787}, "sites": [["Fe", "4a", 0, 0, 0], ["S", "4c", 0.1782, 0.25, 0.4766], ["O", "4c", 0.1222, 0.25, 0.7681], ["O", "4c", 0.3496, 0.25, 0.4686], ["O", "8d", 0.1259, 0.0708, 0.3377]]}}, "values": {"volume_Å3_per_atom": 12.34, "density_g_per_cm3": 3.41, "formation_energy_eV_per_atom": -1.198, "band_gap_eV": 0.32, "least_direct_gap_eV": 0.32, "magnetic_order": "antiferromagnetic", "net_spin_moment_μB_per_formula_unit": 0.0, "largest_atomic_spin_moment_μB": 3.3}, "measured": ["Measured at an unlisted temperature: a = 8.704 Å, b = 6.801 Å and c = 4.787 Å (Weil, Acta Crystallographica E, 2007; COD 2216658). The relaxed volume is 4.5% larger. In the measured cell, the relaxed fractional coordinates put every atom within 0.07 Å of its measured place."], "notes_on_the_results": {"notes": ["Relaxed FeSO₄: space group Pnma, 24 atoms in the primitive cell, 12.34 Å³ per atom, 3.41 g/cm³", "Neighbours: Fe has 6 O (2 at 2.00, 2 at 2.18 and 2 at 2.34 Å) [FeO₆ octahedron, uneven bonds, angles 74 to 106°]. S has 4 O (2 at 1.49, 1 at 1.50 and 1 at 1.52 Å). O1 has 1 S at 1.50 Å and 2 Fe at 2.34 Å. O2 has 1 S at 1.52 Å and 2 Fe at 2.18 Å. O3 has 1 S at 1.49 Å and 1 Fe at 2.00 Å (S–O–Fe 138°). The shortest Fe–Fe distance is 3.45 Å.", "Formation energy: −1.198 eV per atom, from ferromagnetic bcc Fe (space group Im-3m), orthorhombic S₈ (space group Fddd) and O₂ molecules.", "Magnetism: antiferromagnetic, with no net moment. Spins are parallel out to 3.45 Å, and opposed in all of the Fe–Fe pairs at 4.89 Å and in half at 5.03 Å. The spins form (001) layers 2.4 Å apart, two up and two down. The moments within atomic spheres, whose radii are about 0.4 of each atom's shortest bond and so grow with it, are Fe ±3.30, O1 ±0.03, O2 ±0.05, O3 ±0.04 μB.", "This is the lowest state found from 16 collinear starts. On the structure relaxed from parallel spins, rougher runs with fewer k-points give the states these energies in meV per Fe, by the share of Fe–Fe pairs that are opposed: this order (none at 3.45 Å, all at 4.89 Å and half at 5.03 Å), −11.9; none at 3.45 Å, none at 4.89 Å and all at 5.03 Å, −9.9; half at 3.45 Å, all at 4.89 Å and half at 5.03 Å, −7.2; all at 3.45 Å, none at 4.89 Å and none at 5.03 Å, −5.1; parallel, 0. With the full k-points, and relaxed only where that promised a gain, this state lies 11.9 meV per Fe below parallel spins. Relaxing this order promised next to no gain, so its structure is the one to which the parallel start relaxed. The list leaves out further states, from −5.0 up.", "Band gap (PBE): 0.32 eV, direct. That is in the zone of the magnetic cell, which is twice as large as the crystal's primitive cell and folds its bands."]}, "run_times": {"this_calculation": ["PBE single point, 10 runs (24 atoms): from 10 s (54 k-points, light settings) to 23 s (54 k-points, spin-polarised, light settings) on 4 vCPUs (AMD EPYC), summing to 2.8 min.", "PBE single point, 15 runs (spin-polarised): from 7 s (24 atoms, 54 k-points, light settings) to 30 s (24 atoms, 144 k-points) on 16 vCPUs, summing to 4.4 min.", "PBE relaxation (24 atoms, 72 k-points, spin-polarised, 6 steps): 20 s on 16 vCPUs (AMD EPYC).", "PBE single point with band energies, 2 runs (48 atoms, 72 k-points, spin-polarised): 89 s (bands at 8 k-points) and 93 s (bands at 73 k-points) on 16 vCPUs (AMD EPYC).", "Together these used 2.3 vCPU-hours."]}}